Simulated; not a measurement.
{"formula": "Y3In3TiSe8", "space_group": "R-3m", "property": "optical response and colour of a metal", "method": {"name": "r²SCAN+rVV10", "program": "dft", "known_error": "In our tests on 21 metals, its reflectance near 633 nm missed the measured one by 4 percentage points in the median, but by 19 to 28 in copper, TiN and AuAl₂, and in an earlier test by 38 in VN."}, "notes": ["The spectrum is that of independent particles, without local fields or spin–orbit coupling. The free electrons' damping isn't calculated, but taken as 0.1 eV. The transitions between bands are smeared by 0.1 eV, and their lifetimes, which would smooth peaks and dips, are left out.", "A reflectance is a flat surface's at normal incidence, and the colour is that of its mirror reflection in daylight. They and ε are means over polarisations. The film is free-standing and has that mean ε, and the sunlight is AM1.5G. The sphere is far smaller than the wavelength, and a value for a range is a mean over photon energy. The dip is the lowest clear local minimum from 390 to 750 nm, and its place is only rough."], "caution": "Some of these results are doubtful; see the notes after them.", "structure": {"cell": {"a": 8, "c": 22.684}, "sites": [["Y", "9d", 0.5, 0, 0.5], ["In", "9e", 0.5, 0, 0], ["Ti", "3b", 0, 0, 0.5], ["Se", "6c", 0, 0, 0.2384], ["Se", "18h", 0.1536, 0.8464, 0.5679]], "relaxed_in": "r²SCAN+rVV10", "starting_structure": "a calculated one from the Alexandria database"}, "values": {"unscreened_plasma_energy_of_free_electrons_eV": null, "polarisation_of_plasmon_and_onset": "none, as they are those of the mean ε", "lowest_plasmon_eV": null, "interband_onset_eV": null, "reflectance_percent": {"450 nm": 32, "550 nm": 27, "633 nm": 25, "650 nm": 25}, "permittivity_at_633_nm": {"ε1": 7.7, "ε2": 3.2}, "dip_in_reflectance": {"wavelength_nm": 620, "reflectance_percent": 25}, "interband_ε2": {"0.5 eV": 2.6, "0.75 eV": 3.5, "1 eV": 5.8, "1.25 eV": 7.2, "1.5 eV": 5.0, "2 eV": 3.0, "3 eV": 6.2, "5 eV": 12}, "colour_CIELAB": {"L*": 59, "a*": -1, "b*": -7, "C*": 7}, "sunlight_absorbed_by_an_opaque_piece_percent": 70, "daylight_through_a_10_nm_film_percent": 63, "width_of_hyperbolic_range_eV": 0.0, "absorption_of_a_small_sphere_in_water_um2_per_um3": {"400 to 700 nm": 5.9, "700 to 1350 nm": 4.1}, "mean_interband_ε2_from_800_to_2500_nm": 5.0}, "ground_state": {"method": "r²SCAN+rVV10", "program": "dft", "energy_above_hull_meV_per_atom": 70, "magnetic_order": "none"}, "notes_on_the_results": {"notes": ["In this method it is a semimetal, whose few free carriers depend on how the Fermi level is smeared. Their plasma energy comes out about 0.5 eV, which is too rough to count as a value, and the plasmon gets none either.", "Up to 8 eV, the mean ε₂ of the transitions between bands has local peaks of 7.2 at 1.2 eV and 13 at 4.5 eV. It is already over 1 at 0.3 eV, the lowest energy that is looked at, so no onset is given.", "At 633 nm, depending on the polarisation, it reflects 27% across c and 20% along c, a contrast of 8 points by the unrounded values.", "Between 0.5 and 5 eV, a small sphere of it in water absorbs with its most prominent peak at 1.80 eV, where its cross-section for each volume is 7.1 μm² per μm³ and ε is 3.3 + 5.7i for the polarisation that absorbs most. By 5 eV that cross-section has risen further, to 43. The sphere's plasmon needs ε₁ near −3.5 and a small ε₂.", "From 7.79 eV to 8 eV, the highest that is looked at, ε₁ is negative for one polarisation and positive for another, and that is the widest of several such stretches. But to count as hyperbolic it has to be larger in size than ε₂ in both, and no such range is 0.05 eV wide. Within that stretch it comes nearest at 7.96 eV, where ε is 0.37 + 3.2i across c and −1.1 + 1.8i along c.", "The remaining notes are on the crystal's structure and ground state.", "The ground state's bands, in r²SCAN+rVV10, touch or overlap only slightly, and that functional can close a real gap."]}, "run_times": {"this_property": ["r²SCAN+rVV10 single point with independent-particle optics (15 atoms, 108 k-points, 241 bands, k·p interpolation between the k-points): 1.9 min on 4 vCPUs (AMD EPYC)."]}}